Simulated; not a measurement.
{"formula": "Dy2O2S", "space_group": "P-3m1", "property": "lattice thermal conductivity", "of": {"temperature_K": 600}, "method": {"name": "the phonons' Boltzmann equation with three-phonon, four-phonon and isotope scattering, and wave-like tunnelling between branches, on forces from r²SCAN", "program": "Our DFT code, phono3py 4.13 and FourPhonon 1.3, with our own scripts for the force constants", "known_error": "In our test of r²SCAN near 300 K on 44 crystals that are bonded in three dimensions, it lay typically 13% above single crystals' measured values and 50% above polycrystals', and one in ten was off by a factor of 2."}, "notes": ["The crystal is taken as perfectly ordered, and any mixing of its elements on one kind of site, as in a solid solution, would usually lower the conductivity, and greatly if their masses differ widely.", "The conductivity is a mean over directions, for the perfect lattice as it is at 0 K, whether or not that survives to this temperature.", "The force constants were fitted to the forces in 114 randomly displaced supercells, with Born charges found by perturbation theory in our DFT code with r²SCAN.", "The strongest bonds set the cubic forces' share, which says little of a loosely held atom.", "The carriers' medians are weighted by the heat that each mode carries, and that of the free path needn't be the product of the other two. These medians follow whichever modes still carry the heat, so more scattering can raise them.", "Branches are counted from the lowest at each wavevector.", "The phonons' mesh has 2,601 wavevectors, and a listed mode's share of the heat is that of all its equivalent wavevectors together. The modes nearest Γ also stand for the longer waves that the mesh misses, so their shares, and those of the lowest frequencies, depend on the mesh.", "Tunnelling between branches is in the conductivity, and is left out of the shares of the heat and of the medians.", "The grains' walls are taken to scatter every phonon. The values by axis within one grain have the bulk crystal's tunnelling.", "The 4f levels of Dy, which scatter phonons and hold heat in a real crystal, are left out.", "Wavevectors q are in the reciprocal axes of the conventional cell.", "Our tests of these vibrations against measurement had no crystal with a partly filled 4f shell in the core.", "The remaining notes are on the crystal's structure and ground state.", "Dy is calculated as trivalent, with its 4f electrons held in the core, so their moment and levels are left out. Its PAW file is pslibrary's, regenerated with an added f projector that was set by agreement with VASP.", "The gap in r²SCAN is usually too narrow, but the 4f levels that are left out, above all Pr's and Tb's, can really lie inside a wide gap, and make the real one narrower still."], "caution": "The crystal's structure or ground state is in some doubt; see the notes after the results.", "structure": {"cell": {"a": 3.786, "c": 6.583}, "sites": [["Dy", "2d", "1/3", "2/3", 0.283], ["O", "2d", "1/3", "2/3", 0.6289], ["S", "1a", 0, 0, 0]], "relaxed_in": "r²SCAN", "starting_structure": "a calculated one from the Materials Project"}, "values": {"conductivity_W_per_m_K": 7.3, "conductivity_by_axis_W_per_m_K": {"a": 8.2, "b": 8.2, "c": 5.5}, "isotopically_pure_conductivity_W_per_m_K": 7.3, "conductivity_in_100_nm_grains_W_per_m_K": 5.0, "conductivity_by_axis_within_one_100_nm_grain_W_per_m_K": {"a": 5.9, "b": 5.9, "c": 3.1}, "frequency_below_which_heat_is_carried_in_100_nm_grains_cm-1": {"50%": 87, "90%": 181}, "percent_of_heat_by_the_lowest_three_branches_in_100_nm_grains": 73, "lattice_thermal_diffusivity_mm2_per_s": 3.0, "isochoric_heat_capacity_MJ_per_m3_K": 2.42, "heat_carriers": {"median_free_path_nm": 28, "median_speed_km_per_s": 2.6, "median_lifetime_ps": 10, "percent_of_heat_capacity_that_carries_half_the_heat": 1.8}, "frequency_below_which_heat_is_carried_cm-1": {"50%": 70, "90%": 152}, "percent_of_heat_by_frequency_cm-1": {"0 to 25": 6, "25 to 50": 27, "50 to 75": 20, "75 to 100": 20, "100 to 125": 11, "125 to 150": 6, "150 to 175": 3, "175 to 200": 2, "200 to 225": 1, "225 to 250": 1, "over 250": 4}, "percent_of_heat_by_branch": {"1": 27, "2": 24, "3": 30, "4": 6, "5": 5, "6": 2, "7 to 15": 6}, "modes_that_carry_the_most_heat": [{"branch": 3, "at": "q = (1/17, 0, 0)", "equivalent_wavevectors": 6, "frequency_cm-1": 32, "speed_km_per_s": 5.3, "lifetime_ps": 58, "percent_of_heat": 4.8}, {"branch": 3, "at": "q = (0, 0, 1/9)", "equivalent_wavevectors": 2, "frequency_cm-1": 29, "speed_km_per_s": 5.2, "lifetime_ps": 170, "percent_of_heat": 4.7}, {"branch": 3, "at": "q = (1/17, 0, 1/9)", "equivalent_wavevectors": 6, "frequency_cm-1": 44, "speed_km_per_s": 5.2, "lifetime_ps": 36, "percent_of_heat": 2.6}, {"branch": 1, "at": "q = (1/17, 0, 0)", "equivalent_wavevectors": 6, "frequency_cm-1": 17, "speed_km_per_s": 2.8, "lifetime_ps": 98, "percent_of_heat": 2.3}, {"branch": 1, "at": "q = (0, 1/17, 1/9)", "equivalent_wavevectors": 6, "frequency_cm-1": 25, "speed_km_per_s": 3.0, "lifetime_ps": 87, "percent_of_heat": 2.0}, {"branch": 3, "at": "q = (1/17, 1/17, 1/9)", "equivalent_wavevectors": 12, "frequency_cm-1": 62, "speed_km_per_s": 4.9, "lifetime_ps": 15, "percent_of_heat": 1.5}, {"branch": 3, "at": "q = (0, 1/17, 1/9)", "equivalent_wavevectors": 6, "frequency_cm-1": 43, "speed_km_per_s": 5.1, "lifetime_ps": 21, "percent_of_heat": 1.4}, {"branch": 2, "at": "q = (1/17, 0, 1/9)", "equivalent_wavevectors": 6, "frequency_cm-1": 25, "speed_km_per_s": 3.0, "lifetime_ps": 59, "percent_of_heat": 1.4}], "heat_capacity_weighted_anharmonic_linewidth_percent_of_frequency": 2.5, "cubic_forces_at_classical_thermal_displacements_percent_of_harmonic": 20, "four_phonon_percent_of_heat_carrying_phonons_scattering": 8, "tunnelling_percent_of_conductivity": 2}, "ground_state": {"method": "r²SCAN", "program": "our DFT code", "energy_above_hull_meV_per_atom": 0, "magnetic_order_without_4f_moments": "none"}, "notes_on_the_results": {"notes": ["The conductivity would be 10% higher without four-phonon scattering, and 2% lower in the relaxation-time approximation.", "Our own correction for the longest sound waves, which phono3py's mesh samples poorly, gives 9% of the conductivity.", "Tunnelling isn't calculated again for the mean values without four-phonon scattering, with one isotope of each element and in grains, but is held at 0.16 W/(m K).", "By the fitted force constants, the lowest optical mode at Γ is 107 cm⁻¹, moving the atoms mostly perpendicular to c, with 98% of its kinetic energy on Dy; and the lowest mode of the waves that double the cell, at A, is 63 cm⁻¹, moving the atoms mostly perpendicular to c, with 93% of its kinetic energy on Dy.", "A separate calculation of its harmonic spectrum, by frozen waves, found no imaginary mode at its own wavevectors.", "The remaining notes are on the crystal's structure and ground state.", "Learned potentials relaxed some other structures of this formula and put them higher, and DFT didn't calculate them, so one may still be lower."]}, "run_times": {"this_property": ["Drawing of randomly displaced supercells: 1 s on 4 vCPUs (Intel Xeon).", "Our DFT code, r²SCAN single point, 116 runs: from 4 s (20 atoms, 8 k-points) to 28 s (30 atoms, 2×2×2 k-mesh) on 4 vCPUs, summing to 20 min.", "Our DFT code, r²SCAN single point (30 atoms, 2×2×2 k-mesh): 4 s on 16 vCPUs (AMD EPYC).", "Our DFT code, r²SCAN single point (30 atoms, 2×2×2 k-mesh): 3 s on one H100 GPU.", "Our DFT code, r²SCAN DFPT permittivity and Born charges with their ground state (5 atoms, 144 k-points, 144-point k-mesh for the field's response in a reduced basis, 400-point k-mesh for the sum of the electric susceptibility): 30 s on 4 vCPUs (AMD EPYC 9R45).", "phono3py and FourPhonon, phonon Boltzmann transport with three-phonon scattering and randomly sampled four-phonon processes, after a fit of force constants to given forces (5 atoms, 2,601 three-phonon q-points): 2.6 min on 16 vCPUs (AMD EPYC).", "Together these used 2.1 vCPU-hours and 3 s of an H100."]}}